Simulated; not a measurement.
{"formula": "MgBeSi2P4", "space_group": "I-4", "property": "piezoelectric response", "method": {"name": "r²SCAN, from the Berry phases and stresses of strained cells, the Born charges and the vibrations at Γ, at 0 K", "program": "dft", "known_error": "In our tests of r²SCAN on three crystals like wurtzite, d₃₃ was 2 to 20% from the measured one, and a soft crystal's coefficients, or those whose electrons' and atoms' parts largely cancel, can be much further off."}, "notes": ["The coefficients are the independent ones of one domain, in Voigt's notation, with x along a and y in the plane of a and b. e is for a held strain, and d for a free crystal.", "The remaining notes are on the crystal's structure and ground state.", "The gap in r²SCAN is typically 20 to 30% too narrow, by our tests."], "caution": "Some of these results are doubtful; see the notes after them.", "structure": {"cell": {"a": 5.368, "c": 10.417}, "sites": [["Mg", "2a", 0, 0, 0], ["Be", "2c", 0, 0.5, 0.25], ["Si", "2b", 0, 0, 0.5], ["Si", "2d", 0, 0.5, 0.75], ["P", "8g", 0.2288, 0.2354, 0.3657]], "relaxed_in": "r²SCAN", "starting_structure": "a calculated one from the Open Quantum Materials Database"}, "values": {"largest_longitudinal_e_C_per_m2": 0.06, "largest_longitudinal_d_pC_per_N": 0.4, "largest_shear_d_pC_per_N": 0.9, "size_of_hydrostatic_d_pC_per_N": 0.0, "largest_longitudinal_g_mV_m_per_N": 4.9, "largest_thickness_coupling_k2_percent": 0.0, "largest_shear_thickness_coupling_k2_percent": 0.1, "largest_clamped_film_e31f_C_per_m2": 0.06, "largest_harvesting_figure_GPa": 0.0, "e_C_per_m2": {"e14": -0.02, "e15": 0.06, "e31": 0.01, "e36": -0.02}, "d_pC_per_N": {"d14": -0.2, "d15": 0.9, "d31": 0.2, "d36": -0.3}, "elastic_constants_GPa": {"C11": 137, "C12": 59.2, "C13": 66.1, "C33": 137, "C44": 66.7, "C66": 61.7, "C16": -0.1}}, "ground_state": {"method": "r²SCAN", "program": "dft", "energy_above_hull_meV_per_atom": 54, "magnetic_order": "none"}, "notes_on_the_results": {"notes": ["The longitudinal e is largest in size along (x, y, z) = (0.15, 0.80, 0.58), at −0.06 C/m². Of that, +0.26 comes from the electrons with the atoms held, and −0.32 from the atoms' shifts.", "A plate's most nearly longitudinal thickness vibration has a coupling k² of under 0.1%, however the plate is cut. A shear thickness vibration's k² is up to 0.1%, with the normal along (x, y, z) = (0.13, 0.99, 0.00). Its motion is along (x, y, z) = (0.00, 0.00, 1.00), with an e of 0.06 C/m² in size and a stiffness at zero field of 66.7 GPa. The static permittivity along that normal is 10.1.", "In a film that its substrate holds in the plane, the transverse coefficient e₃₁,f, which is the charge on its faces for a stretch in the plane, is up to 0.06 C/m² in size, with the film's normal along (x, y, z) = (0.50, 0.78, 0.38). With that normal, e₃₁,f is +0.06 C/m² for a stretch along (x, y, z) = (0.43, −0.60, 0.67), against −0.01 for one across that. Of the +0.06, −0.22 comes from the electrons with the atoms held, and +0.28 from the atoms' shifts. The harvesting figure e₃₁,f²/ε is under 0.1 GPa.", "In size, the largest longitudinal d is 0.4 pC/N, along (x, y, z) = (0.14, 0.80, 0.58). The largest voltage coefficient g of a plate with electrodes on its faces, which is d over the free crystal's permittivity, both along its normal, is 4.9 mV m/N, along (x, y, z) = (0.14, 0.81, 0.57). The largest shear coefficient of any cut is 0.9 pC/N in size, with the field along (x, y, z) = (0.13, 0.99, 0.00), and the shear in a plane that contains the field. The crystal isn't polar, so an equal pressure on all sides gives no polarisation.", "No total e here reaches 0.1 C/m², and two programs' values can differ by 0.02 C/m², so e and the figures that follow from it are rough."]}, "run_times": {"this_property": ["r²SCAN DFPT Γ-point phonons, permittivity and Born charges with their ground state (8 atoms, 5×5×5 k-mesh, further k-points of its own for the field's response): 52 s on 4 vCPUs (Intel Xeon 6975P-C).", "r²SCAN single point with Berry-phase polarisation, 5 runs (8 atoms, 6×6×6 k-mesh): 16 to 50 s each on 4 vCPUs (AMD EPYC), summing to 2.3 min.", "Together these used 13 vCPU-minutes."]}}